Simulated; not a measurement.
{"formula": "Sr3Ti2O7", "space_group": "I4/mmm", "property": "Seebeck coefficient against doping and temperature", "of": {"carriers": "electrons"}, "method": {"name": "Boltzmann equation at a constant relaxation time, on HSE06's bands with spin–orbit coupling, as our own script fitted them to its levels and r²SCAN's", "program": "The DFT code and BoltzTraP2 26.3.1", "known_error": "In our only tests with gaps over 1 eV in r²SCAN, on three oxides and TiCoSb, whose gaps reach 2.2 eV, it fell short of all 14 measured coefficients, typically by a third. Our checks add no k-points between the lines that a note describes, so a value can occasionally be off by several times what they show, above all where many bands cross near an edge, as in a supercell."}, "notes": ["Each mass is that of one parabolic band with as many electrons and the same conductivity or Seebeck coefficient.", "While one sign of carrier conducts, the coefficient depends on how the relaxation time changes with energy, and not on its length. The second set of values has scattering in proportion to the density of states, which in doped crystals missed measurements by more, nearly always falling short, and sometimes had the wrong sign.", "The highest power factor is sought among the dopings of 10¹⁷ to 10²¹ per cm³ that give the coefficient the carriers' own sign, and leave the Fermi level within 0.5 eV of the gap.", "Doping only moves the Fermi level in the static crystal's bands, which is crude at 10²¹ per cm³. Phonon drag and polarons are left out, and whether the crystal can be so doped or so heated isn't calculated.", "The remaining notes are on the crystal's structure and ground state.", "The gap in r²SCAN is typically 20 to 30% too narrow, by our tests."], "caution": "Some of these results are doubtful; see the notes after them.", "values": {"net_doping_per_cm3": [1e+18, 1e+19, 1e+20, 1e+21], "seebeck_coefficient_microvolt_per_K": {"300 K": [-512, -315, -135, -25], "600 K": [-597, -400, -208, -50], "900 K": [-643, -445, -249, -76]}, "seebeck_coefficient_with_scattering_by_density_of_states_microvolt_per_K": {"300 K": [-484, -286, -94, -21], "600 K": [-559, -361, -173, -38], "900 K": [-609, -411, -218, -50]}, "seebeck_coefficient_by_axis_microvolt_per_K": {"a": {"300 K": [-512, -315, -135, -25], "600 K": [-597, -400, -208, -50], "900 K": [-643, -445, -249, -75]}, "c": {"300 K": [null, null, null, null], "600 K": [null, null, null, null], "900 K": [null, null, null, null]}}, "conductivity_over_relaxation_time_1e18_per_ohm_m_s": {"300 K": [0.045, 0.45, 4.4, 38], "600 K": [0.043, 0.43, 4.2, 37], "900 K": [0.041, 0.41, 4.1, 36]}, "conductivity_over_relaxation_time_by_axis_1e18_per_ohm_m_s": {"a": {"300 K": [0.067, 0.67, 6.6, 57], "600 K": [0.064, 0.64, 6.3, 56], "900 K": [0.062, 0.62, 6.1, 54]}, "c": {"300 K": [null, null, null, null], "600 K": [null, null, null, null], "900 K": [null, null, null, null]}}, "fermi_level_above_the_conduction_band_bottom_eV": {"300 K": [-0.1, -0.04, 0.05, 0.31], "600 K": [-0.24, -0.12, 0.02, 0.31], "900 K": [-0.4, -0.22, -0.03, 0.3]}, "conductivity_mass_in_electron_masses": {"300 K": [0.63, 0.63, 0.64, 0.74], "600 K": [0.66, 0.66, 0.67, 0.76], "900 K": [0.68, 0.68, 0.69, 0.78]}, "seebeck_mass_in_electron_masses": {"300 K": [1.2, 1.1, 1.1, 0.84], "600 K": [1.1, 1.1, 1.1, 0.85], "900 K": [1.1, 1.1, 1.0, 0.88]}, "highest_power_factor_over_relaxation_time_1e10_W_per_m_K2_s": {"300 K": 8.1, "600 K": 20, "900 K": 31}, "doping_at_that_power_factor_per_cm3": {"300 K": 1e+20, "600 K": 2e+20, "900 K": 3e+20}, "seebeck_coefficient_at_that_power_factor_microvolt_per_K": {"300 K": -115, "600 K": -152, "900 K": -162}, "gap_of_these_bands_eV": 3.44}, "structure": {"cell": {"a": 3.903, "c": 20.343}, "sites": [["Sr", "2a", 0, 0, 0], ["Sr", "4e", 0, 0, 0.1843], ["Ti", "4e", 0, 0, 0.4024], ["O", "2b", 0, 0, 0.5], ["O", "4e", 0, 0, 0.3065], ["O", "8g", 0, 0.5, 0.0961]], "relaxed_in": "r²SCAN", "starting_structure": "a measured one from the Crystallography Open Database"}, "ground_state": {"method": "r²SCAN", "program": "dft", "energy_above_hull_meV_per_atom": 0, "magnetic_order": "none"}, "notes_on_the_results": {"notes": ["The bands are r²SCAN's, corrected by a fit to HSE06's own levels at 46 k-points. Near the edges the fit misses a point that is left out of it by about 1 meV, on average.", "The bands have a gap of 3.44 eV, against a gap of 2.34 eV in r²SCAN with spin–orbit coupling.", "Within 0.3 eV of their bottom, the conduction bands have minima at Γ (one valley) and at the zone-boundary point k = (0, 0, 1) (one valley, 0.08 eV higher). Here k is in the reciprocal axes of the conventional cell. Valleys with a barrier of under 15 meV between them count as one. Where two bands cross, the interpolation can make the crossing look like a valley.", "The sums count the calculated bands' states within 1.2 eV of the band edges, with BoltzTraP2's limit on the Fermi function's argument (fd._FD_XMAX) set to 60. For the second set, our script finds the mean squared velocity at each energy in bins of 0.005 meV, on up to eight randomly shifted k-meshes.", "BoltzTraP2 interpolated the bands from 549 k-points that symmetry leaves distinct, and misses further points near the edges by about 1 meV. The crystal's lattice planes lie up to 10.2 Å apart, so each k-point near a band edge was put on a line of 16 across the zone, at right angles to those planes. As a check, the sums were repeated with lines of half as many, and with a Fourier series that is smoother from one line to the next, each time with other random shifts. That changes the given tables of Seebeck coefficients and conductivities by 3% or less, with a coefficient's size taken as at least 86 μV/K and at most 500. Any that it changes by over 5%, or doesn't give, is null, as is an axis's coefficient wherever its conductivity is. So is any mass or power factor that rests on one, or itself changes by over 10%, or whose best doping isn't settled. The values along an axis are null wherever it conducts under 2% as well as the best, since the fit's errors of a few meV can exceed the bands' own dispersion along it.", "The values without an axis are for grains of all orientations side by side. It can conduct under 5% as well along c as it does at best, so the coefficient there is of little use."]}, "run_times": {"this_property": ["r²SCAN+SOC single point with band energies, 7 runs (12 atoms, 64 k-points): from 19 s (bands at 18 k-points) to 5.6 min (bands at 128 k-points) on 16 vCPUs, summing to 18 min.", "r²SCAN+SOC single point with band energies (12 atoms, 64 k-points, bands at 6 k-points): 61 s on 4 vCPUs (Intel Xeon).", "Gaussian-process model of a hybrid's correction to the bands, 3 runs: 2 s each on 4 vCPUs (AMD EPYC), summing to 6 s.", "HSE06+SOC single point with band energies, 2 runs (12 atoms, 25 k-points, light settings): 5.2 min (bands at 22 k-points) and 7.2 min (bands at 18 k-points) on 16 vCPUs (AMD EPYC).", "BoltzTraP2, band interpolation and Boltzmann transport, 3 runs (12 atoms, 11 bands): from 21 s (303 irreducible k-points) to 23 s (549 irreducible k-points) on 4 vCPUs (AMD EPYC), summing to 65 s.", "BoltzTraP2, band interpolation and search for valleys (12 atoms, 11 bands, 169 irreducible k-points): 4 s on 4 vCPUs (AMD EPYC).", "Together these used 8.2 vCPU-hours."]}}